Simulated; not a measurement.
{"formula": "Li6MnFe3(PO4)6", "space_group": "P1", "property": "relaxed structure and formation energy", "method": {"name": "r²SCAN+U (U = 1.7 eV on Mn and 2.5 eV on Fe)", "program": "dft", "known_error": "On oxides and halides with a U in our tests, it missed measured formation enthalpies by 0.03 eV per atom and volumes by 1% on average. Its competing phases and elements may have used any of our builds. Put on one zero, their energies agreed within 0.13 meV per atom in nine of ten, but about one magnetic run in fifty ended in another state."}, "notes": ["A learned potential took the relaxation's first steps, and DFT finished it. No distortion of lower symmetry was looked for, except any that an order of spins or orbitals brings, so the crystal may be unstable against one.", "The hull is built from a list of measured and predicted phases of these elements, in the same method. Most of those were relaxed by a learned potential and then loosely by DFT, which in a few left the potential's cell as it was.", "The energies of the metals with a U, and of O₂, F₂ and Cl₂, each have a shift that is fitted to measured formation enthalpies.", "A label such as Li1 counts that element's sites, in the structure's order.", "The formation energy is relative to bcc Li, Mn's fitted energy, Fe's fitted energy, black P (measured enthalpies usually start from red P or else from white P, which lies higher) and O₂'s fitted energy.", "In our tests on oxides, the gap in r²SCAN with a U missed measured ones by 0.5 eV on average, and was about as often too wide as too narrow.", "r²SCAN+U can choose the wrong magnetic order, or give one to a crystal that really has none."], "caution": "Some of these results are doubtful; see the notes after them.", "structure": {"cell": {"a": 8.416, "b": 8.413, "c": 8.592, "alpha": 91.45, "beta": 118.45, "gamma": 118.84}, "sites": [["Li", "1a", 0, 0, 0], ["Li", "1a", 0.0119, 0.8488, 0.6241], ["Li", "1a", 0.1247, 0.3043, 0.7004], ["Li", "1a", 0.2505, 0.6147, 0.3691], ["Li", "1a", 0.7663, 0.2425, 0.2534], ["Li", "1a", 0.8924, 0.5564, 0.9326], ["Mn", "1a", 0.7152, 0.0734, 0.674], ["Fe", "1a", 0.2831, 0.2799, 0.451], ["Fe", "1a", 0.295, 0.7775, 0.9548], ["Fe", "1a", 0.7225, 0.5692, 0.1739], ["P", "1a", 0.1998, 0.8797, 0.2544], ["P", "1a", 0.2191, 0.4043, 0.0765], ["P", "1a", 0.4808, 0.1713, 0.8346], ["P", "1a", 0.5271, 0.6776, 0.7876], ["P", "1a", 0.7918, 0.4435, 0.5525], ["P", "1a", 0.7987, 0.9673, 0.3694], ["O", "1a", 0.0188, 0.6712, 0.2177], ["O", "1a", 0.0776, 0.2185, 0.9119], ["O", "1a", 0.1491, 0.027, 0.2788], ["O", "1a", 0.1575, 0.5487, 0.0189], ["O", "1a", 0.1753, 0.3644, 0.2308], ["O", "1a", 0.1903, 0.8819, 0.0692], ["O", "1a", 0.3293, 0.9599, 0.8097], ["O", "1a", 0.3323, 0.2252, 0.6937], ["O", "1a", 0.3521, 0.6381, 0.8247], ["O", "1a", 0.402, 0.5539, 0.5839], ["O", "1a", 0.4061, 0.9118, 0.4208], ["O", "1a", 0.458, 0.4964, 0.1501], ["O", "1a", 0.5584, 0.3617, 0.4892], ["O", "1a", 0.5918, 0.9319, 0.1953], ["O", "1a", 0.6061, 0.297, 0.0377], ["O", "1a", 0.6586, 0.2081, 0.8012], ["O", "1a", 0.6783, 0.6265, 0.9298], ["O", "1a", 0.6788, 0.8905, 0.8132], ["O", "1a", 0.7974, 0.959, 0.5502], ["O", "1a", 0.8286, 0.479, 0.3945], ["O", "1a", 0.8481, 0.2951, 0.6083], ["O", "1a", 0.8546, 0.8232, 0.35], ["O", "1a", 0.9481, 0.6325, 0.7192], ["O", "1a", 0.9798, 0.1757, 0.4091]], "relaxed_in": "r²SCAN+U (U = 1.7 eV on Mn and 2.5 eV on Fe)", "before_relaxation": {"source": "a calculated one from the Alexandria database", "space_group": "P1", "cell": {"a": 8.539, "b": 8.549, "c": 8.695, "alpha": 91.3, "beta": 118.68, "gamma": 118.82}, "sites": [["Li", "1a", 0, 0, 0], ["Li", "1a", 0.0054, 0.8468, 0.6191], ["Li", "1a", 0.1155, 0.2908, 0.6943], ["Li", "1a", 0.2461, 0.6104, 0.3639], ["Li", "1a", 0.7576, 0.2393, 0.2528], ["Li", "1a", 0.8911, 0.5617, 0.9317], ["Mn", "1a", 0.7102, 0.0691, 0.6691], ["Fe", "1a", 0.281, 0.2787, 0.45], ["Fe", "1a", 0.2902, 0.7761, 0.9528], ["Fe", "1a", 0.7178, 0.5669, 0.1697], ["P", "1a", 0.197, 0.8768, 0.2544], ["P", "1a", 0.2165, 0.4026, 0.0732], ["P", "1a", 0.4768, 0.1687, 0.8327], ["P", "1a", 0.5229, 0.6758, 0.7851], ["P", "1a", 0.7881, 0.4427, 0.5512], ["P", "1a", 0.7948, 0.9664, 0.3631], ["O", "1a", 0.0148, 0.6715, 0.2187], ["O", "1a", 0.0697, 0.2176, 0.9079], ["O", "1a", 0.154, 0.0274, 0.2821], ["O", "1a", 0.1585, 0.5489, 0.0205], ["O", "1a", 0.1789, 0.3637, 0.23], ["O", "1a", 0.1818, 0.8755, 0.0669], ["O", "1a", 0.3231, 0.9622, 0.8132], ["O", "1a", 0.3289, 0.2219, 0.6904], ["O", "1a", 0.356, 0.6483, 0.8264], ["O", "1a", 0.3903, 0.5471, 0.5825], ["O", "1a", 0.402, 0.9045, 0.4171], ["O", "1a", 0.4511, 0.4888, 0.1401], ["O", "1a", 0.5601, 0.3676, 0.4956], ["O", "1a", 0.5881, 0.9346, 0.1936], ["O", "1a", 0.6079, 0.2992, 0.0345], ["O", "1a", 0.6492, 0.1972, 0.7975], ["O", "1a", 0.6718, 0.6233, 0.9269], ["O", "1a", 0.6791, 0.8837, 0.8064], ["O", "1a", 0.8011, 0.9615, 0.5471], ["O", "1a", 0.819, 0.4772, 0.3907], ["O", "1a", 0.8408, 0.2924, 0.6014], ["O", "1a", 0.8449, 0.8202, 0.3405], ["O", "1a", 0.9495, 0.6307, 0.7182], ["O", "1a", 0.9763, 0.1722, 0.4015]]}}, "values": {"formation_energy_eV_per_atom": -2.39, "energy_above_hull_meV_per_atom": 20, "band_gap_eV": 1.68, "gap_is_direct": false, "least_direct_gap_eV": 1.7, "density_g_per_cm3": 3.13, "volume_Å3_per_atom": 11.05, "magnetic_order": "ferrimagnetic", "kind_of_order_is_decided_in_this_method": true, "net_moment_μB_per_formula_unit": 1.0, "dimensions_of_bonding": 3, "is_polar": true, "nearest_neighbours_Å": {"P–O": 1.51, "Fe–O": 1.9, "Mn–O": 1.91, "Li–O": 1.93}, "neighbours": {"Li1 and Li2": "6 O (4 at 1.94 to 2.25 and 2 at 2.78 to 2.85 Å) [2 more O at 3.32 to 3.40 Å]", "Li3 and Li6": "6 O at 2.02 to 2.53 Å [more O from 2.91 Å]", "Li4 and Li5": "5 O (4 at 1.93 to 2.18 and 1 at 2.69 to 2.76 Å) [more O from 3.19 Å]", "Mn": "6 O at 1.91 to 2.30 Å [MnO₆ octahedron, uneven bonds, angles 80 to 100°]", "Fe1, Fe2 and Fe3": "6 O at 1.90 to 2.22 Å [FeO₆ octahedron, uneven bonds, angles 78 to 104°]", "P1, P2, P3, P4, P5 and P6": "4 O at 1.51 to 1.56 Å", "O1, O6, O23 and O24": "1 P at 1.54 to 1.56 Å, 1 Fe at 2.01 to 2.22 Å and 2 Li at 1.95 to 2.36 Å", "O2": "1 P at 1.53 Å, 2 Li at 1.94 and 2.11 Å and 1 Mn at 2.30 Å", "O3, O5, O7, O10, O15, O20 and O22": "1 P at 1.53 to 1.54 Å, 1 Fe at 1.98 to 2.04 Å and 1 Li at 1.93 to 2.05 Å", "O4, O8 and O17": "1 P at 1.54 Å, 1 Fe at 1.96 to 2.06 Å and 2 Li (1 at 2.02 to 2.17 and 1 at 2.69 to 2.79 Å)", "O9 and O14": "1 P at 1.53 to 1.54 Å, 1 Fe at 1.96 to 2.00 Å and 1 Li at 2.18 to 2.33 Å", "O11 and O18": "1 P at 1.51 to 1.55 Å, 1 Li at 2.03 to 2.10 Å and 1 Mn at 1.97 to 2.10 Å", "O12 and O13": "1 P at 1.51 to 1.52 Å and 1 Fe at 1.90 to 1.92 Å (P–O–Fe 164 to 170°)", "O16": "1 P at 1.54 Å, 1 Mn at 1.91 Å (P–O–Mn 140°) and 1 Li at 2.43 Å", "O19 and O21": "1 P at 1.55 to 1.56 Å, 1 Mn at 1.92 to 1.96 Å and 2 Li (1 at 2.03 to 2.25 and 1 at 2.53 to 2.76 Å)"}, "shortest_distances_of_other_pairs_Å": {"Li–P": 2.6, "Li–Fe": 2.87, "Li–Mn": 2.91, "Li–Li": 3.33}, "lowest_mixture_of_other_formulas": [{"formula": "Li3Fe2(PO4)3", "space_group": "P2_1/c", "share_of_atoms": 0.75, "formation_energy_eV_per_atom": -2.391, "structure_is_from": "the Materials Project"}, {"formula": "MnPO4", "space_group": "P2_1/c", "share_of_atoms": 0.15, "formation_energy_eV_per_atom": -2.34, "structure_is_by_analogy": true}, {"formula": "Li3PO4", "space_group": "Pmn2_1", "share_of_atoms": 0.1, "formation_energy_eV_per_atom": -2.662, "structure_is_from": "the Materials Project"}], "energy_above_that_mixture_meV_per_atom": 20}, "notes_on_the_results": {"notes": ["Through its 5 to 6 O, each Li shares faces with 0 to 1 Mn and 0 to 1 Fe, edges with 1 to 2 Li, 0 to 1 Mn, 1 to 2 Fe and 1 to 3 P, and corners with 1 to 2 Li (Li–O–Li 138 to 171°), 0 to 1 Mn, 0 to 2 Fe and 0 to 4 P. Through its 6 O, Mn shares a face with 1 Li, an edge with 1 Li, and corners with 4 Li and 6 P. Through their 6 O, Fe1 and Fe3 each share edges with 3 Li, and corners with 2 Li and 6 P. Through its 6 O, Fe2 shares a face with 1 Li, an edge with 1 Li, and corners with 4 Li and 6 P. Through their 4 O, P1 and P6 each share edges with 3 Li, and corners with 1 Mn and 3 Fe. Through their 4 O, P2 and P5 each share edges with 2 Li, and corners with 2 Li, 1 Mn and 3 Fe. Through their 4 O, P3 and P4 each share an edge with 1 Li, and corners with 3 Li, 1 Mn and 3 Fe.", "No other structure of this formula was found to lie lower.", "Occupations of the d shells' natural orbitals, out of 1 for each spin, with U = 2.5 eV on Fe and 1.7 eV on Mn: Mn, majority 1.00 × 2, 0.99 × 2, 0.42 and minority 0.23, 0.13, 0.08, 0.06, 0.05; Fe1, majority 1.00 × 2, 0.99 × 3 and minority 0.22, 0.21, 0.10, 0.09, 0.07; Fe2, majority 1.00 × 3, 0.99 × 2 and minority 0.25, 0.20, 0.09, 0.08 × 2; Fe3, majority 1.00 × 2, 0.99 × 3 and minority 0.22, 0.21, 0.10 × 2, 0.07.", "The electrons with a U may settle in several states, and this is the lowest that a search found in this cell.", "The band gap is indirect, from the zone-boundary point k = (0.5, 0, 0) to Γ. Both edges of the gap belong to the minority spin. The least direct gap within one spin lies at the zone-boundary point k = (0.5, 0, 0). Here k is in the reciprocal axes of the conventional cell."]}, "run_times": {"relaxation_and_ground_state": ["The learned potential PET-OMat, first guess at the structure, which DFT may not use (40 atoms): 12 s on 4 vCPUs (Intel Xeon).", "r²SCAN+U single point, 49 runs (spin-polarised): from 13 s (40 atoms, 3×3×3 k-mesh, light settings) to 8.7 min (80 atoms, 90 k-points) on 16 vCPUs, summing to 52 min.", "r²SCAN+U search for the lowest filling of the orbitals, 2 runs (40 atoms, 8 k-points, spin-polarised, light settings): 21 s to 2.1 min each on 16 vCPUs (Intel Xeon).", "r²SCAN+U relaxation (40 atoms, 3×3×3 k-mesh, spin-polarised, 8 steps): 79 s on 16 vCPUs (Intel Xeon).", "r²SCAN+U single point with band energies, 3 runs (40 atoms, 180 k-points, spin-polarised): from 4.3 min (bands at 15 k-points) to 6.0 min (bands at 119 k-points) on 16 vCPUs (Intel Xeon), summing to 16 min.", "Together these used 19 vCPU-hours."]}}